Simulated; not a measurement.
{"formula": "Pd3InSb8", "space_group": "R-3", "property": "Mössbauer parameters", "of": {"nucleus": "121Sb"}, "method": {"name": "r²SCAN+rVV10", "program": "dft", "known_error": "In our tests its isomer shifts missed 16 measured ones by 0.5 mm/s on average, and its quadrupole couplings missed 83 measured ones of various elements, three of them Sb's, by 10% in the median."}, "notes": ["The parameters are for atoms at rest. Velocities are for the γ ray of 37.13 keV. The coupling is eQVzz, for the ground level's tabulated quadrupole moment Q of −543 mb (Stone, IAEA, INDC(NDS)-0833, 2021). A site's number counts its element's sites in the structure's order.", "The isomer shift is against InSb, from the density at the nucleus by a straight line that is fitted to the measured shifts of 16 sites. In our tests that line put InSb itself at +0.47 mm/s, and not at zero. How well it ranks similar crystals hasn't been tested.", "Spin–orbit coupling is left out, which can move the gradients at and beside In and Sb. In our tests it moved some heavy elements' by next to nothing, and Bi's in Bi₂Se₃ by over half."], "caution": "Some of these results are doubtful; see the notes after them.", "values": {"sites": {"Sb1": {"isomer_shift_mm_per_s": -1.35, "quadrupole_coupling_mm_per_s": -1.63, "Vzz_1e21_V_per_m2": 3.71, "asymmetry": 0, "Vzz_axis": "along c (towards a neighbouring Sb)"}, "Sb2": {"isomer_shift_mm_per_s": -1.36, "quadrupole_coupling_mm_per_s": 2.82, "Vzz_1e21_V_per_m2": -6.43, "asymmetry": 0.64, "Vzz_axis": "at 24° to its shortest bond (to Pd)"}}, "mean_isomer_shift_mm_per_s": -1.36}, "structure": {"cell": {"a": 9.364, "c": 11.553}, "sites": [["Pd", "9d", 0.5, 0, 0.5], ["In", "3b", 0, 0, 0.5], ["Sb", "6c", 0, 0, 0.1258], ["Sb", "18f", 0.0012, 0.2676, 0.6337]], "relaxed_in": "r²SCAN+rVV10", "starting_structure": "a calculated one, made by putting other elements into a structure from the Materials Project or the Crystallography Open Database and relaxing it with the learned potential PET-OMat"}, "ground_state": {"method": "r²SCAN+rVV10", "program": "dft", "energy_above_hull_meV_per_atom": 57, "magnetic_order": "none"}, "notes_on_the_results": {"notes": ["At Sb1, a coarser mesh of k-points changes the quadrupole coupling by 0.10 mm/s.", "By Löwdin's projections, Sb1's valence shell holds 1.75 s and 3.25 p electrons, of which the p orbital along the axis of Vzz holds 1.02 electrons, and the two across it 1.12 each on average; Sb2's valence shell holds 1.69 s and 3.24 p electrons, of which the p orbital along the axis of Vzz holds 1.15 electrons, and the two across it 1.05 each on average. These counts move charge from anions to cations, so they compare only between sites with like neighbours, and to about 0.03 electron. In our tests an imbalance of under 0.2 electron followed the gradient poorly. In a few test crystals an s electron was worth about −19 mm/s of shift, and a p electron +1."]}, "run_times": {"this_property": ["r²SCAN+rVV10 single point with electric field gradients, 2 runs (12 atoms): 12 s (324 k-points) and 16 s (686 k-points) on 16 vCPUs (AMD EPYC).", "r²SCAN+rVV10 single point (12 atoms, 324 k-points): 20 s on 16 vCPUs (AMD EPYC).", "Together these used 13 vCPU-minutes."]}}